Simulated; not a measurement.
{"material": "amorphous SiO₂/largely crystalline HfO₂ with an oxide layer of 50% Al and 50% Tc", "family": "dipole layers between amorphous silica and largely crystalline hafnia", "design": {"dopant": "Tc", "codopant": "Al", "share": 50}, "added_cations_1e14_per_cm2": {"Al": 3.63, "Tc": 3.63}, "method": "Learned potentials made this structure. NEP89 quenched the two films, and PET-MAD relaxed them, and then, with every mass set to 25 u, melted the middle of the stack at 5000 K, held it at 3200 K for 4.5 ps, cooled it to 1400 K in 9 ps and then to 100 K, and relaxed it. r²SCAN at 500 eV (PAW, Γ point, dipole correction) then relaxed it for up to 12 steps, towards 0.12 eV/Å. Atoms tagged 0 stayed where the potentials put them, and those tagged 2 moved as one body. The undoped stacks' and crystalline oxides' values were calculated beforehand in the DFT code, with the same PAW files. A threshold shift is the vacuum step of a blank, which is the same stack with a layer of HfO₂, less this stack's. In trials with Tc alone, no chain of bonds joined the silica to the hafnia in 8 of 11 cells. The shift of such a cell is that of two separate faces with the oxide between them, and not of a bonded gate stack.", "check_against_measurements": "This method missed its check: for six elements, differences between mean shifts were 0.32 V off, where 0.25 was allowed and predicting no change gives 0.44. That supports a large change's direction, and not its size. The other quantities are unchecked. Measured with Al alone, in other stacks: +40 mV for each 10¹⁴/cm² (Suarez-Segovia et al., IEEE Electron Device Letters), and +0.12 V for 0.56 nm of its oxide (Zheng et al., IEEE Transactions on Electron Devices, 2022). No measured shift was compared for Tc.", "limits": "There is no silicon channel, gate metal or fixed charge, and the layer was put at the interface by hand. The potentials have no explicit long-range electrostatics. PET-MAD's energies favour large dipoles more than r²SCAN's do, so it probably exaggerates differences between layers. The slab's free faces can set its gap. The melt's height is fixed by an assumed volume for each oxide, which the added thickness mostly repeats.", "note": "This is one small glass. Its step scatters from glass to glass by 0.6 to 1.2 V, depending on the layer, so only the mean of many is a prediction. A state's shares are as the DFT code divides it among the atoms, and another division would give other shares.", "zero_of_the_shifts": "The blank only adds HfO₂ to HfO₂, which should shift nothing, yet its vacuum step lies 0.26 ± 0.05 V from that of the stack with no layer, for an unknown cause. So the zero of these shifts is unsure by about that much, and those from the blank were mostly more negative than the measured ones.", "left_out_of_the_mean_because": "the gap was under 0.2 eV", "r2SCAN": {"vacuum_step_hafnia_less_silica_eV": -0.098, "slab_gap_eV": 0.032, "highest_filled_state_shares": {"O": 0.95, "Si": 0.0, "Hf": 0.03, "Tc": 0.0, "Al": 0.02}, "lowest_empty_state_shares": {"O": 0.45, "Si": 0.02, "Hf": 0.0, "Tc": 0.53, "Al": 0.0}, "threshold_shift_V": -1.726, "largest_force_left_eV_per_angstrom": 0.328, "dopants": {"Al": {"effective_coordination_number": 4.23, "oxygen_bond_angstrom": 1.803, "share_of_its_oxygens_on_Si": 0.29, "share_of_its_oxygens_on_Hf": 0.36}, "Tc": {"effective_coordination_number": 4.04, "oxygen_bond_angstrom": 1.751, "share_of_its_oxygens_on_Si": 0.26, "share_of_its_oxygens_on_Hf": 0.21}}, "Si_O_Si_bridges": 42, "oxygens_on_one_Si": 11, "O_O_bonds": 0}, "structure_from_the_learned_potentials": {"cell_angstrom": [10.5, 10.5, 30.0], "elements": "O Si O O O O O O Si Si O O O Si O O O Si O O Si O O O Si Si O Si Si Si Si O O O O O O Si Si O Si O Si O O O O O Si Si O O O Si O O O Si O O Si O Si O O Si Si O O O O O Hf O O O Hf O O O O O O O O O Hf O Hf O O O O O O O Hf O O O O O Hf O Hf O O O Hf O Hf Hf Hf O O O Hf O Hf Hf O O O Hf Hf O Hf O Hf O O Hf O O O Hf O Hf Hf Hf O Hf O O Tc O Tc O O O O O O O O O O O O Tc Al Al O Tc O O O O Al O O Al", "tags": "1100001100011111010100011011000110001000100101011100010010010101011010002121112222112222121221221112211112122222121211112112212221221111121221111111111111111111111111111111", "positions_angstrom": [[2.82, 6.085, 17.351], [0.791, 1.107, 9.207], [7.84, 9.416, 5.572], [8.157, 5.403, 7.361], [1.144, 0.239, 5.819], [3.814, 4.537, 5.559], [6.365, 8.912, 10.171], [6.508, 0.976, 9.717], [5.002, 1.686, 6.094], [2.759, 5.348, 6.522], [5.724, 2.92, 5.348], [3.463, 0.782, 11.863], [4.192, 10.236, 9.516], [2.706, 1.554, 13.093], [9.651, 3.67, 12.068], [7.265, 4.81, 11.523], [7.448, 3.324, 8.87], [8.92, 4.917, 11.335], [1.737, 1.59, 7.941], [0.062, 8.726, 12.61], [8.158, 5.497, 5.734], [0.932, 2.723, 5.621], [3.029, 6.828, 5.94], [9.247, 4.942, 9.746], [9.578, 7.982, 11.622], [9.995, 9.21, 8.624], [9.762, 8.484, 10.076], [0.122, 2.348, 11.906], [6.322, 9.556, 6.138], [4.019, 7.942, 6.556], [8.679, 4.283, 8.411], [5.571, 5.853, 9.792], [9.516, 6.36, 11.812], [1.177, 5.092, 6.421], [6.14, 9.698, 7.756], [0.122, 8.522, 5.576], [0.896, 1.717, 16.203], [4.744, 5.787, 8.418], [5.435, 4.437, 5.803], [9.903, 0.354, 8.674], [5.733, 4.695, 10.955], [5.652, 0.36, 5.478], [0.051, 3.935, 6.198], [4.583, 5.189, 11.999], [9.838, 3.474, 7.593], [5.337, 3.294, 10.185], [8.956, 8.503, 7.612], [0.308, 2.227, 10.266], [0.13, 2.428, 17.407], [6.142, 2.41, 9.04], [4.578, 7.365, 7.992], [5.369, 8.294, 5.724], [9.338, 4.465, 5.245], [6.555, 8.247, 11.568], [8.583, 6.984, 5.334], [2.973, 9.179, 6.465], [2.755, 6.34, 10.424], [1.333, 9.26, 6.422], [5.412, 1.902, 7.639], [1.668, 0.036, 10.103], [9.041, 8.372, 5.99], [3.752, 2.31, 14.054], [1.845, 1.586, 6.321], [8.008, 8.361, 12.126], [5.596, 4.886, 7.365], [3.112, 10.167, 10.73], [5.772, 10.117, 9.242], [3.397, 1.702, 5.911], [0.816, 1.854, 18.801], [3.217, 5.222, 8.104], [0.969, 8.95, 7.979], [6.674, 5.241, 5.104], [6.43, 7.745, 24.47], [4.336, 8.308, 16.443], [10.386, 6.006, 24.843], [1.744, 4.317, 19.413], [8.083, 9.383, 19.387], [9.34, 2.688, 21.234], [2.328, 9.502, 24.89], [5.133, 9.494, 24.839], [2.646, 4.247, 23.066], [10.427, 4.258, 22.88], [3.654, 0.758, 19.252], [6.848, 4.225, 18.987], [2.328, 5.997, 24.884], [7.902, 0.748, 23.079], [6.428, 0.746, 24.466], [7.574, 9.499, 24.896], [0.134, 4.315, 20.77], [10.433, 0.749, 22.883], [6.532, 9.456, 21.033], [10.378, 2.51, 24.834], [2.652, 0.747, 23.075], [1.266, 6.086, 21.113], [5.183, 7.739, 22.881], [7.905, 7.752, 23.085], [2.748, 9.369, 19.212], [4.012, 5.943, 21.191], [8.876, 0.812, 19.51], [5.176, 4.244, 22.873], [2.322, 2.502, 24.885], [6.136, 1.641, 14.941], [5.332, 0.557, 20.645], [9.324, 9.515, 21.228], [2.685, 2.555, 19.706], [10.435, 7.763, 22.89], [1.378, 2.455, 21.171], [7.899, 4.253, 23.073], [3.766, 5.996, 23.356], [7.569, 2.499, 24.885], [9.017, 6.002, 23.369], [1.179, 4.251, 24.463], [2.71, 6.066, 19.64], [5.182, 0.741, 22.878], [1.245, 9.814, 20.473], [5.131, 5.99, 24.835], [5.444, 7.737, 20.732], [4.246, 4.114, 19.131], [0.223, 7.891, 20.792], [8.017, 6.026, 19.584], [5.127, 2.497, 24.832], [9.311, 7.637, 19.48], [4.056, 7.738, 19.218], [1.184, 7.752, 24.473], [1.179, 0.751, 24.468], [3.969, 9.436, 21.141], [3.768, 9.498, 23.362], [7.574, 5.995, 24.894], [9.012, 2.502, 23.36], [6.515, 5.894, 20.987], [10.384, 9.51, 24.854], [3.763, 2.498, 23.355], [4.055, 2.532, 21.237], [4.277, 3.717, 16.251], [6.487, 0.301, 18.907], [7.49, 2.076, 18.734], [9.656, 4.854, 18.999], [6.424, 4.246, 24.461], [10.421, 0.961, 20.743], [9.021, 9.502, 23.374], [2.653, 7.75, 23.078], [5.525, 4.113, 20.79], [6.495, 2.31, 20.601], [9.201, 5.859, 21.289], [9.875, 5.479, 16.933], [1.692, 9.646, 17.369], [4.711, 2.093, 15.683], [0.299, 9.664, 15.28], [9.086, 9.39, 17.638], [2.479, 6.677, 13.068], [0.196, 7.037, 16.86], [9.529, 5.108, 15.337], [6.825, 7.688, 19.205], [5.39, 7.582, 12.334], [1.546, 7.673, 19.231], [1.628, 2.619, 12.511], [3.222, 8.693, 11.404], [4.114, 6.132, 14.87], [10.105, 1.01, 12.644], [4.21, 6.63, 16.466], [0.29, 10.163, 13.576], [5.447, 4.099, 17.784], [0.534, 4.064, 17.12], [3.536, 6.839, 11.813], [5.899, 2.414, 17.37], [5.607, 5.82, 17.203], [9.022, 2.463, 17.443], [3.636, 0.788, 16.183], [1.745, 0.244, 15.898], [8.265, 5.962, 17.36], [1.974, 0.37, 13.987], [0.049, 8.929, 16.894]]}, "structure_after_r2SCAN": {"cell_angstrom": [10.5, 10.5, 30.0], "elements": "O Si O O O O O O Si Si O O O Si O O O Si O O Si O O O Si Si O Si Si Si Si O O O O O O Si Si O Si O Si O O O O O Si Si O O O Si O O O Si O O Si O Si O O Si Si O O O O O Hf O O O Hf O O O O O O O O O Hf O Hf O O O O O O O Hf O O O O O Hf O Hf O O O Hf O Hf Hf Hf O O O Hf O Hf Hf O O O Hf Hf O Hf O Hf O O Hf O O O Hf O Hf Hf Hf O Hf O O Tc O Tc O O O O O O O O O O O O Tc Al Al O Tc O O O O Al O O Al", "tags": "1100001100011111010100011011000110001000100101011100010010010101011010002121112222112222121221221112211112122222121211112112212221221111121221111111111111111111111111111111", "positions_angstrom": [[2.55, 6.856, 16.871], [0.78, 1.126, 9.189], [7.84, 9.416, 5.572], [8.157, 5.403, 7.361], [1.144, 0.239, 5.819], [3.814, 4.537, 5.559], [6.503, 8.942, 10.153], [6.446, 0.986, 9.729], [5.002, 1.686, 6.094], [2.759, 5.348, 6.522], [5.724, 2.92, 5.348], [3.489, 0.912, 11.77], [4.2, 10.083, 9.581], [2.709, 1.775, 12.914], [9.633, 3.757, 12.0], [7.26, 4.879, 11.526], [7.448, 3.324, 8.87], [8.899, 5.008, 11.309], [1.737, 1.59, 7.941], [0.142, 8.813, 12.528], [8.158, 5.497, 5.734], [0.932, 2.723, 5.621], [3.029, 6.828, 5.94], [9.219, 5.008, 9.72], [9.603, 8.047, 11.619], [9.995, 9.21, 8.624], [9.756, 8.498, 10.061], [0.106, 2.478, 11.739], [6.322, 9.556, 6.138], [4.019, 7.942, 6.556], [8.679, 4.283, 8.411], [5.633, 5.836, 9.744], [9.512, 6.432, 11.788], [1.177, 5.092, 6.421], [6.14, 9.698, 7.756], [0.122, 8.522, 5.576], [0.495, 2.246, 15.76], [4.744, 5.787, 8.418], [5.435, 4.437, 5.803], [9.903, 0.354, 8.674], [5.739, 4.744, 10.949], [5.652, 0.36, 5.478], [0.051, 3.935, 6.198], [4.6, 5.298, 11.99], [9.838, 3.474, 7.593], [5.336, 3.322, 10.204], [8.956, 8.503, 7.612], [0.278, 2.343, 10.11], [-0.199, 3.034, 16.97], [6.125, 2.426, 9.053], [4.578, 7.365, 7.992], [5.369, 8.294, 5.724], [9.338, 4.465, 5.245], [6.624, 8.336, 11.586], [8.583, 6.984, 5.334], [2.973, 9.179, 6.465], [3.141, 6.647, 10.276], [1.333, 9.26, 6.422], [5.412, 1.902, 7.639], [1.66, 0.084, 10.116], [9.041, 8.372, 5.99], [3.759, 2.641, 13.766], [1.845, 1.586, 6.321], [8.067, 8.46, 12.165], [5.596, 4.886, 7.365], [3.095, 10.192, 10.774], [5.778, 10.09, 9.255], [3.397, 1.702, 5.911], [0.52, 2.466, 18.351], [3.217, 5.222, 8.104], [0.969, 8.95, 7.979], [6.674, 5.241, 5.104], [6.072, 8.375, 24.044], [4.157, 9.119, 16.267], [10.028, 6.636, 24.417], [1.407, 4.945, 18.987], [7.744, 10.012, 19.017], [8.972, 3.322, 20.724], [1.97, 10.132, 24.465], [4.775, 10.124, 24.414], [2.288, 4.877, 22.641], [10.069, 4.888, 22.454], [3.339, 1.388, 18.867], [6.515, 4.878, 18.56], [1.971, 6.626, 24.458], [7.544, 1.378, 22.653], [6.07, 1.375, 24.041], [7.216, 10.129, 24.47], [-0.199, 4.938, 20.351], [10.075, 1.379, 22.457], [6.19, 10.099, 20.622], [10.02, 3.14, 24.408], [2.294, 1.377, 22.649], [0.938, 6.704, 20.697], [4.825, 8.369, 22.456], [7.547, 8.382, 22.66], [2.45, 9.99, 18.914], [3.678, 6.528, 20.758], [8.618, 1.402, 19.056], [4.818, 4.874, 22.448], [1.964, 3.131, 24.459], [5.882, 1.704, 14.934], [5.0, 1.222, 20.26], [8.972, 10.132, 20.803], [2.347, 3.194, 19.271], [10.077, 8.393, 22.465], [1.033, 3.081, 20.739], [7.541, 4.883, 22.648], [3.409, 6.626, 22.931], [7.212, 3.128, 24.459], [8.659, 6.632, 22.944], [0.821, 4.881, 24.037], [2.366, 6.69, 19.226], [4.824, 1.371, 22.453], [0.915, 10.431, 20.134], [4.774, 6.62, 24.409], [5.122, 8.364, 20.336], [3.915, 4.759, 18.645], [-0.12, 8.501, 20.396], [7.673, 6.663, 19.14], [4.769, 3.127, 24.406], [8.992, 8.263, 19.05], [3.735, 8.34, 18.836], [0.826, 8.382, 24.047], [0.821, 1.381, 24.042], [3.64, 10.07, 20.732], [3.41, 10.128, 22.936], [7.216, 6.625, 24.468], [8.654, 3.132, 22.934], [6.188, 6.534, 20.568], [10.026, 10.14, 24.428], [3.405, 3.128, 22.93], [3.702, 3.194, 20.797], [4.214, 4.306, 15.708], [6.203, 0.988, 18.541], [7.251, 2.738, 18.47], [9.336, 5.484, 18.542], [6.066, 4.876, 24.036], [10.12, 1.577, 20.341], [8.663, 10.132, 22.948], [2.295, 8.38, 22.652], [5.158, 4.785, 20.372], [6.155, 2.976, 20.247], [8.873, 6.496, 20.838], [9.507, 6.021, 16.536], [1.381, 10.236, 17.1], [4.546, 2.545, 15.499], [0.049, 10.096, 15.041], [8.792, 9.935, 17.272], [2.178, 6.436, 12.706], [-0.092, 7.543, 16.477], [9.122, 5.65, 14.946], [6.493, 8.331, 18.796], [5.413, 7.715, 12.3], [1.218, 8.311, 18.844], [1.614, 2.779, 12.283], [3.103, 8.804, 11.65], [3.856, 7.191, 14.413], [10.076, 1.115, 12.391], [3.958, 7.459, 16.084], [0.267, 10.341, 13.353], [5.14, 4.764, 17.328], [0.24, 4.638, 16.657], [3.528, 6.929, 11.882], [5.612, 3.022, 17.055], [5.286, 6.5, 16.742], [8.692, 3.142, 17.06], [3.282, 1.503, 16.076], [1.4, 0.782, 15.656], [7.918, 6.62, 16.958], [1.917, 0.664, 13.847], [-0.212, 9.386, 16.644]]}, "run_times": ["melt and quench of 2 cells with the learned potential PET-MAD, 64 runs (172 atoms): 3,551 to 6,414 s each on 4 vCPUs (AMD EPYC, Intel Xeon).", "r²SCAN relaxation, 128 runs (172 atoms): 168 to 1,793 s each on 16 vCPUs (AMD EPYC, Intel Xeon).", "HSE06 single point, 2 runs (172 atoms): 1,101 to 1,253 s each on 16 vCPUs (AMD EPYC, Intel Xeon)."]}